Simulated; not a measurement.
{"formula": "PdGa2I6Br2", "space_group": "C2/m", "property": "Bader charges", "method": {"name": "r²SCAN+rVV10, with Bader's analysis of the density", "program": "our DFT code", "known_error": "In our tests on over 100 crystals, our DFT code's and VASP's mean charges of an element differed by 0.01 e in the median, and by about 0.3 e at most, in perchlorates, where our DFT code's match a calculation with all the electrons."}, "notes": ["Sites are numbered by element in the order of the structure's list, and are given only where an element's atoms differ by 0.05 e or more.", "A Bader charge is not an oxidation state: in a salt it's usually smaller, and in an alloy it also counts how the atoms share the space.", "Our own script averages the atoms' charges, and gives any maximum of the density on a bond between two like atoms of a non-metal or metalloid to those atoms.", "The values leave out spin–orbit coupling.", "The remaining notes are on the crystal's structure and ground state.", "With spin–orbit coupling a gap in r²SCAN+rVV10 is usually too narrow, so it needn't be nearer the real one than the gap without."], "caution": "The crystal's structure or ground state is in some doubt; see the notes after the results.", "structure": {"cell": {"a": 13.191, "b": 8.091, "c": 7.578, "beta": 93.66}, "sites": [["Pd", "2a", 0, 0, 0], ["Ga", "4i", 0.214, 0, 0.3365], ["I", "4i", 0.1566, 0, 0.6466], ["I", "8j", 0.1186, 0.2308, 0.1464], ["Br", "4i", 0.3866, 0, 0.3155]], "relaxed_in": "r²SCAN+rVV10", "starting_structure": "a calculated one from the Open Quantum Materials Database"}, "values": {"mean_charges_e": {"Pd": 0.18, "Ga": 1.14, "I": -0.24, "Br": -0.5}, "charges_of_unlike_sites_e": {"I1": -0.36, "I2": -0.18}, "mean_basin_volumes_Å3": {"Pd": 20.1, "Ga": 14.7, "I": 44.9, "Br": 41.4}}, "ground_state": {"method": "r²SCAN+rVV10", "program": "our DFT code", "energy_above_hull_meV_per_atom": 3, "magnetic_order": "none"}, "notes_on_the_results": {"notes": ["The remaining notes are on the crystal's structure and ground state.", "In our tests on crystals of molecules, so narrow a gap in r²SCAN+rVV10 was typically 25 to 40% narrower than HSE06's."]}, "run_times": {"this_property": ["Our DFT code, r²SCAN+rVV10 single point with Bader charges (11 atoms, 5×5×5 k-mesh): 25 s on 16 vCPUs (Intel Xeon)."]}}